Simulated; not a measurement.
{"formula": "MoO3", "space_group": "P2_1/m", "property": "point defect", "of": {"defect": "Ta on Mo's site"}, "method": {"name": "r²SCAN+rVV10 supercell at one k-point, searched from several starting structures in PBEsol, corrected for its size, and set against HSE06's band edges, with the energies of the states that are stable or nearly so from a larger supercell of 144 atoms", "program": "VASP 6.6.1, with our DFT code for the band edges and the permittivity, and pydefect 0.10.1 for the correction", "known_error": "Twenty-four acceptors' levels were 0.26 eV from measured ones on average, and mostly too deep; formation energies were 0.5 eV off for Schottky and Frenkel pairs, nearly all in halides, and a like calculation of neutral oxygen vacancies was 0.8 eV off; those tests had no larger supercell, with which 21 acceptors' error fell from 0.22 to 0.16 eV."}, "notes": ["Charges from +3 to −1 were calculated, in a supercell of 72 atoms whose images lie 9.6 Å apart. There, at one mean-value k-point, away from Γ, VASP relaxed 24 defect structures with PBEsol, and then, with r²SCAN+rVV10, the best at each charge that the defect held. A relaxation stops, often at its first step in the second functional, once it is predicted to gain under 4 meV more in the first or 8 meV in the second, and that gain is counted. One that runs out of steps may have up to 50 meV left. The size correction (after Kumagai and Oba) uses a static permittivity of 6 to 29 by axis.", "Where Ta has a partly filled d or f shell, its levels are less sure, since r²SCAN misplaces such a shell.", "Only the nearest neighbours are listed, so longer bonds may be left out. In such a compound of Mo, HSE06's gap may be too wide as well as too narrow, and the levels' depths err with it. The edges' error also passes into the formation energies of charged states, and of those with a shallow or localised carrier.", "The remaining notes are on the crystal's structure and ground state.", "The gap in r²SCAN+rVV10 is typically 20 to 30% too narrow, by our tests."], "caution": "Some of these results are doubtful; see the notes after them.", "values": {"host_band_gap_eV": 3.29, "stable_charges": [2, 0, -1], "further_charges_may_be_stable": true, "transition_levels": [{"charges": "+2/0", "above_valence_band_eV": 1.26, "below_conduction_band_eV": 2.03}, {"charges": "0/-1", "above_valence_band_eV": 1.42, "below_conduction_band_eV": 1.87}], "formation_energy_with_fermi_level_at_valence_band_top_eV": {"+2": -0.27, "+1": 1.08, "0": 2.24, "-1": 3.66}, "formation_energy_with_fermi_level_in_mid_gap_eV": 2.01, "growth_for_these_energies": {"chemical_potentials_from_elements_at_0_K_eV": {"Ta": -8.94, "Mo": -5.86}, "in_equilibrium_with": ["solid Mo₉O₂₆ from the Materials Project", "solid Ta₂O₅ (structure by analogy)"]}, "unpaired_electrons": {"+2": 1, "0": 1, "-1": 0}, "capture_of_a_carrier": {"charge_before": 0, "captures": "electron", "zero_phonon_line_eV": 1.87, "relaxation_energy_eV": 1.04, "mean_phonon_energy_meV": 68, "huang_rhys_factor": 15.3, "classical_barrier_to_nonradiative_capture_eV": 0.16, "emission_peak_if_radiative_eV": 0.83, "emission_width_at_300_K_eV": 0.67}}, "structure": {"cell": {"a": 3.906, "b": 3.677, "c": 7.076, "beta": 103.56}, "sites": [["Mo", "2e", 0.1672, 0.25, 0.2102], ["O", "2e", 0.2275, 0.25, 0.4517], ["O", "2e", 0.5961, 0.25, 0.1778], ["O", "2e", 0.9438, 0.25, 0.8674]], "relaxed_in": "r²SCAN+rVV10", "starting_structure": "a calculated one from the Materials Project"}, "ground_state": {"method": "r²SCAN+rVV10", "program": "our DFT code", "energy_above_hull_meV_per_atom": 24, "magnetic_order": "none"}, "notes_on_the_results": {"notes": ["Aligned by the mean electrostatic potential, HSE06's valence-band top lies 0.65 eV below r²SCAN+rVV10's, and its conduction-band bottom 0.30 eV above r²SCAN+rVV10's, whose gap is 2.33 eV with the supercell's settings. Unless it is said below, a deep level stays put while those edges move, so its depth changes by that edge's shift.", "With r²SCAN+rVV10, VASP also relaxed the states that are stable or nearly so in a larger supercell, of 144 atoms whose images lie 12.2 Å apart, and corrected them likewise. That changed their energies by −0.25 eV at +3, −0.24 eV at +2, +0.03 eV at +1, +0.02 eV at 0 and 0.00 eV at −1. The results include those changes, while the structures, the relaxation that follows a capture and any other state's energy are the first cell's. Counting from the valence-band top, the first cell alone gave (+2/+1) at 1.08 eV; (+1/0) at 1.17 eV; (0/−1) at 1.44 eV.", "The level (+2/0) takes more than one electron at once, but there the charge +1 lies 0.09 eV higher, so near that a negative U isn't shown.", "At a charge of −1, it has 4 O at 1.74 to 2.00 Å, where Mo had 4 O at 1.67 to 1.94 Å. At a charge of 0, with one unpaired electron and 60% of the atoms' spin on one O, it has 5 O at 1.84 to 2.11 Å, where Mo had 5 O at 1.67 to 2.19 Å. At a charge of +2, with one unpaired electron and 85% of the atoms' spin on two O, it has 6 O at 1.83 to 2.15 Å, where Mo had 4 O at 1.67 to 1.94 Å, and lies 0.6 Å off the site, and one O atom has moved 1.2 Å off its site.", "By these energies the crystal can't form from O₂ at 1000 K and 1 bar (−1.10 eV for O), so the growth that needs the least of that gas is taken, whether or not it is the best.", "At a charge of 0 the defect can capture an electron from the conduction-band bottom, which frees 1.87 eV. The atoms then move, by 2.5 amu^½ Å in mass-weighted distance, and give 1.04 eV to phonons, so the emission peaks at 0.83 eV. Of that relaxation, 0.26 eV is the correction for the cell's size, mostly for the ions' polarisation beyond it. The motion and its forces are only those within the cell. By the forces that set off that motion, the phonons' mean energy is 68 meV, and so the Huang–Rhys factor is 15. That makes the band 0.63 eV wide at half its height in the cold, and 0.67 eV at 300 K. The two states' parabolas cross 0.16 eV up, which is the classical barrier to capture without light. Any error in HSE06's gap passes into these energies. Stiff modes rule the phonons' mean energy, so the Huang–Rhys factor is a lower bound. In our tests in GaN, this method's emission peaks were 0.15 to 0.9 eV too low.", "These numbers aren't settled, and are only for information. With the Fermi level at the valence-band top, the formation energy came out at −0.07 eV at a charge of +3.", "With the Fermi level less than 0.14 eV above the valence-band top its energy is below zero, so it would form until it had pushed the Fermi level back.", "The remaining notes are on the crystal's structure and ground state.", "The crystal lies 24 meV per atom above another structure of this formula, in space group P2_1/c."]}, "run_times": {"this_property": ["Our DFT code, r²SCAN single point, 2 runs (8 atoms): 6 s (90 k-points) and 10 s (384 k-points) on 4 vCPUs (AMD EPYC).", "Our DFT code, r²SCAN single point with band energies, 4 runs (8 atoms): from 7 s (90 k-points, bands at 32 k-points) to 10 s (192 k-points, bands at 4 k-points) on 4 vCPUs (AMD EPYC), summing to 33 s.", "Our DFT code, HSE06 single point with band energies (8 atoms, 90 k-points, bands at 7 k-points): 35 s on 16 vCPUs (AMD EPYC).", "Our DFT code, r²SCAN DFPT Γ-point phonons, permittivity and Born charges with their ground state (8 atoms, 90 k-points, further k-points of its own for the field's response): 23 s on 4 vCPUs (Intel Xeon 6975P-C).", "pydefect, finite-size charge corrections, 31 runs: 2 to 3 s each on 4 vCPUs (AMD EPYC), summing to 69 s.", "Its runs, timed or not, include those on the perfect crystal, and any on an element, but not those behind its hull of competing phases."]}}